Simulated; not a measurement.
{"material": "amorphous SiO₂/largely crystalline HfO₂ with an oxide layer of 50% Ce and 50% Sc", "family": "dipole layers between amorphous silica and largely crystalline hafnia", "design": {"dopant": "Sc", "codopant": "Ce", "share": 50}, "added_cations_1e14_per_cm2": {"Ce": 3.63, "Sc": 3.63}, "method": "Learned potentials made this structure. NEP89 quenched the two films, and PET-MAD relaxed them, and then, with every mass set to 25 u, melted the middle of the stack at 5000 K, held it at 3200 K for 4.5 ps, cooled it to 1400 K in 9 ps and then to 100 K, and relaxed it. r²SCAN at 500 eV (PAW, Γ point, dipole correction) then relaxed it for up to 12 steps, towards 0.12 eV/Å. Atoms tagged 0 stayed where the potentials put them, and those tagged 2 moved as one body. The undoped stacks' and crystalline oxides' values were calculated beforehand in the DFT code, with the same PAW files. A threshold shift is the vacuum step of a blank, which is the same stack with a layer of HfO₂, less this stack's.", "check_against_measurements": "This method missed its check: for six elements, differences between mean shifts were 0.32 V off, where 0.25 was allowed and predicting no change gives 0.44. That supports a large change's direction, and not its size. The other quantities are unchecked. No measured shift was compared for Ce. Measured with Sc alone, in other stacks: −0.05 V for a whole film of its oxide, with fixed charge taken out (Adachi et al., ECS Transactions 11(4), 157, 2007).", "limits": "There is no silicon channel, gate metal or fixed charge, and the layer was put at the interface by hand. The potentials have no explicit long-range electrostatics. PET-MAD's energies favour large dipoles more than r²SCAN's do, so it probably exaggerates differences between layers. The slab's free faces can set its gap. The melt's height is fixed by an assumed volume for each oxide, which the added thickness mostly repeats.", "note": "This is one small glass. Its step scatters from glass to glass by 0.6 to 1.2 V, depending on the layer, so only the mean of many is a prediction. A state's shares are as the DFT code divides it among the atoms, and another division would give other shares.", "zero_of_the_shifts": "The blank only adds HfO₂ to HfO₂, which should shift nothing, yet its vacuum step lies 0.26 ± 0.05 V from that of the stack with no layer, for an unknown cause. So the zero of these shifts is unsure by about that much, and those from the blank were mostly more negative than the measured ones.", "threshold_shift_of_all_cells_V": {"mean": -0.417, "standard_error": 0.062, "cells": 126, "mean_from_the_stack_with_no_layer": -0.152}, "r2SCAN": {"vacuum_step_hafnia_less_silica_eV": 0.699, "slab_gap_eV": 1.196, "highest_filled_state_shares": {"Si": 0.0, "O": 0.95, "Hf": 0.05, "Ce": 0.0, "Sc": 0.0}, "lowest_empty_state_shares": {"Si": 0.0, "O": 0.04, "Hf": 0.0, "Ce": 0.95, "Sc": 0.0}, "threshold_shift_V": -1.095, "largest_force_left_eV_per_angstrom": 0.812, "dopants": {"Ce": {"effective_coordination_number": 4.74, "oxygen_bond_angstrom": 2.23, "share_of_its_oxygens_on_Si": 0.42, "share_of_its_oxygens_on_Hf": 0.47}, "Sc": {"effective_coordination_number": 4.71, "oxygen_bond_angstrom": 2.061, "share_of_its_oxygens_on_Si": 0.44, "share_of_its_oxygens_on_Hf": 0.5}}, "Si_O_Si_bridges": 42, "oxygens_on_one_Si": 12, "O_O_bonds": 0}, "structure_from_the_learned_potentials": {"cell_angstrom": [10.5, 10.5, 30.0], "elements": "Si O O Si Si Si Si O O Si Si O Si O O O O O O Si O O Si O O O O Si O Si O Si O O O O O O Si O O O Si O Si O Si Si O Si O Si Si O O Si O O O O O O O Si O Si O O O O O O O O O O Hf O O O O O O Hf Hf O Hf Hf Hf Hf O Hf O O Hf Hf Hf O O O O O O Hf Hf O O O O O O O Hf O O Hf O O O O O Hf O Hf O O O O O O O Hf O Hf O Hf Hf O O O Hf O Hf Hf O O Ce Ce O Sc Ce O O O O Sc O O O O O O O Ce Sc Sc", "tags": "1110011111001010100011011001101010001010101110000111001010011011011101011112112112111111121112112111212211211121221112212111221212211211211122111111111111111111111111", "positions_angstrom": [[1.371, 10.106, 12.66], [2.754, 5.481, 13.246], [2.037, 8.717, 13.131], [3.596, 3.694, 6.556], [5.059, 10.08, 8.376], [8.572, 2.444, 11.862], [9.111, 5.662, 16.531], [4.138, 6.938, 11.689], [2.323, 0.212, 11.506], [2.874, 5.888, 11.642], [6.963, 6.134, 8.143], [6.933, 4.547, 8.434], [9.262, 10.166, 11.012], [4.485, 0.013, 5.166], [0.614, 0.573, 16.565], [4.47, 0.942, 7.68], [4.878, 1.032, 11.737], [0.477, 1.61, 7.823], [4.698, 9.013, 7.228], [1.615, 8.083, 7.015], [7.6, 6.045, 19.124], [10.295, 5.911, 9.261], [4.222, 6.594, 6.509], [0.492, 4.591, 11.678], [8.402, 3.538, 10.593], [10.227, 4.294, 7.165], [6.672, 10.283, 8.542], [5.441, 7.132, 12.645], [3.241, 4.79, 10.5], [5.058, 1.201, 6.163], [8.273, 0.872, 11.39], [3.952, 9.093, 5.764], [10.023, 10.443, 9.632], [4.401, 7.62, 5.228], [2.312, 8.982, 5.806], [0.42, 6.954, 6.942], [10.35, 9.798, 12.156], [8.428, 6.353, 7.441], [3.024, 3.607, 9.425], [5.656, 6.439, 7.251], [3.752, 5.164, 19.996], [4.059, 3.789, 8.104], [3.64, 0.71, 10.735], [3.22, 2.101, 9.993], [7.328, 3.291, 9.387], [4.502, 2.638, 5.712], [7.608, 0.792, 7.644], [0.862, 3.185, 7.64], [8.03, 2.126, 8.515], [7.925, 7.348, 10.824], [5.448, 5.965, 13.831], [0.154, 5.917, 10.82], [9.959, 5.845, 7.682], [2.048, 3.235, 6.54], [7.142, 7.058, 9.447], [10.395, 0.1, 8.077], [8.27, 8.887, 10.873], [1.39, 3.783, 9.067], [3.802, 5.15, 5.908], [4.209, 10.014, 9.751], [1.546, 6.713, 11.09], [8.996, 0.065, 7.214], [9.872, 5.258, 15.162], [5.656, 2.459, 11.682], [0.916, 9.347, 7.816], [0.224, 3.4, 12.735], [5.986, 2.751, 10.105], [4.692, 3.576, 12.272], [6.688, 1.162, 6.328], [7.98, 7.452, 14.02], [2.917, 7.122, 7.424], [10.297, 2.083, 11.896], [9.114, 7.6, 21.113], [7.616, 6.1, 16.111], [6.302, 4.092, 20.437], [6.678, 0.302, 24.834], [0.757, 8.492, 16.508], [9.222, 6.505, 11.417], [8.607, 6.078, 23.194], [1.363, 3.472, 20.16], [1.182, 0.552, 13.977], [9.872, 4.038, 22.453], [9.695, 9.088, 15.391], [8.924, 7.751, 19.024], [0.316, 4.353, 18.698], [3.91, 2.527, 17.728], [4.303, 1.228, 19.201], [5.786, 6.151, 20.0], [10.486, 2.42, 21.347], [5.205, 5.878, 23.704], [2.959, 0.233, 17.967], [5.593, 2.493, 21.802], [1.899, 5.649, 18.406], [3.518, 9.47, 23.662], [6.877, 10.117, 20.142], [10.253, 5.994, 21.893], [7.544, 7.656, 22.488], [3.885, 2.516, 20.683], [7.617, 8.645, 17.719], [6.939, 2.402, 17.452], [6.59, 4.88, 24.678], [3.635, 5.04, 15.924], [0.31, 7.579, 22.958], [5.438, 9.921, 23.644], [3.47, 4.435, 17.9], [6.586, 8.2, 20.68], [7.351, 2.745, 22.744], [6.192, 6.118, 21.991], [9.896, 6.863, 17.282], [5.498, 4.9, 17.988], [1.929, 2.542, 22.579], [4.53, 7.386, 18.827], [2.682, 0.613, 22.407], [6.003, 7.949, 23.814], [4.225, 2.116, 14.934], [7.469, 3.673, 18.887], [3.635, 7.497, 21.449], [6.323, 0.334, 22.027], [4.563, 4.165, 22.681], [1.22, 8.369, 20.463], [3.451, 6.61, 24.206], [2.844, 4.083, 21.623], [6.199, 3.865, 15.097], [4.26, 8.98, 17.439], [8.486, 9.336, 23.105], [9.83, 0.87, 22.549], [5.338, 9.988, 18.851], [8.842, 2.466, 24.784], [9.112, 3.581, 13.171], [1.778, 5.704, 22.172], [4.398, 1.356, 23.23], [2.706, 7.051, 19.726], [8.788, 9.783, 20.091], [8.12, 0.994, 23.665], [5.467, 10.412, 16.248], [10.141, 9.38, 21.829], [8.244, 4.121, 23.879], [9.261, 3.065, 19.763], [0.622, 0.668, 20.489], [6.254, 1.64, 19.931], [2.401, 7.737, 22.962], [1.396, 9.668, 22.71], [1.48, 9.948, 19.226], [6.232, 1.791, 15.755], [3.196, 0.025, 20.542], [7.828, 0.716, 15.097], [7.236, 8.872, 15.654], [2.488, 1.308, 15.918], [5.279, 8.516, 13.424], [9.87, 0.462, 15.007], [7.922, 5.514, 13.734], [6.792, 6.768, 11.842], [1.229, 3.344, 13.978], [7.023, 2.554, 12.554], [10.411, 9.072, 18.254], [1.452, 4.896, 15.279], [1.499, 3.667, 16.951], [1.55, 6.923, 15.512], [10.253, 5.876, 19.839], [2.735, 9.315, 15.811], [5.101, 7.664, 16.121], [9.068, 4.375, 17.528], [2.36, 8.312, 18.094], [3.31, 7.714, 14.403], [5.678, 5.642, 16.166], [4.374, 4.038, 14.072]]}, "structure_after_r2SCAN": {"cell_angstrom": [10.5, 10.5, 30.0], "elements": "Si O O Si Si Si Si O O Si Si O Si O O O O O O Si O O Si O O O O Si O Si O Si O O O O O O Si O O O Si O Si O Si Si O Si O Si Si O O Si O O O O O O O Si O Si O O O O O O O O O O Hf O O O O O O Hf Hf O Hf Hf Hf Hf O Hf O O Hf Hf Hf O O O O O O Hf Hf O O O O O O O Hf O O Hf O O O O O Hf O Hf O O O O O O O Hf O Hf O Hf Hf O O O Hf O Hf Hf O O Ce Ce O Sc Ce O O O O Sc O O O O O O O Ce Sc Sc", "tags": "1110011111001010100011011001101010001010101110000111001010011011011101011112112112111111121112112111212211211121221112212111221212211211211122111111111111111111111111", "positions_angstrom": [[1.378, 10.288, 12.731], [2.748, 5.671, 13.243], [1.856, 8.868, 13.296], [3.596, 3.694, 6.556], [5.059, 10.08, 8.376], [8.308, 2.356, 11.831], [8.958, 6.432, 16.798], [4.113, 6.975, 11.447], [2.297, 0.196, 11.462], [2.845, 5.955, 11.625], [6.963, 6.134, 8.143], [6.933, 4.547, 8.434], [9.351, 10.222, 10.959], [4.485, 0.013, 5.166], [0.619, 1.581, 16.394], [4.47, 0.942, 7.68], [4.69, 1.274, 11.85], [0.477, 1.61, 7.823], [4.698, 9.013, 7.228], [1.615, 8.083, 7.015], [7.5, 7.157, 19.287], [10.208, 5.876, 9.278], [4.222, 6.594, 6.509], [0.241, 4.543, 11.702], [8.352, 3.495, 10.649], [10.227, 4.294, 7.165], [6.672, 10.283, 8.542], [5.203, 7.539, 12.503], [3.182, 4.756, 10.557], [5.058, 1.201, 6.163], [8.294, 0.905, 11.173], [3.952, 9.093, 5.764], [10.219, 10.542, 9.666], [4.401, 7.62, 5.228], [2.312, 8.982, 5.806], [0.42, 6.954, 6.942], [10.316, 10.094, 12.237], [8.428, 6.353, 7.441], [3.009, 3.622, 9.43], [5.656, 6.439, 7.251], [3.699, 5.967, 20.18], [4.059, 3.789, 8.104], [3.614, 0.761, 10.751], [3.189, 2.1, 9.936], [7.293, 3.286, 9.396], [4.502, 2.638, 5.712], [7.608, 0.792, 7.644], [0.862, 3.185, 7.64], [8.03, 2.126, 8.515], [7.878, 7.477, 10.79], [5.319, 6.581, 13.852], [0.033, 5.91, 10.85], [9.959, 5.845, 7.682], [2.048, 3.235, 6.54], [7.063, 7.002, 9.49], [10.395, 0.1, 8.077], [8.431, 8.953, 10.612], [1.39, 3.783, 9.067], [3.802, 5.15, 5.908], [4.284, 10.083, 9.802], [1.447, 6.668, 11.095], [8.996, 0.065, 7.214], [9.713, 6.009, 15.43], [5.548, 2.646, 11.785], [0.916, 9.347, 7.816], [-0.314, 3.937, 13.1], [5.956, 2.816, 10.192], [4.877, 3.935, 12.4], [6.688, 1.162, 6.328], [7.78, 8.412, 14.138], [2.917, 7.122, 7.424], [9.621, 2.388, 12.85], [9.042, 8.445, 21.338], [7.53, 7.007, 16.296], [6.292, 4.924, 20.62], [6.606, 1.138, 25.026], [0.751, 9.084, 16.689], [9.134, 6.622, 11.418], [8.536, 6.914, 23.386], [1.258, 4.322, 20.369], [1.32, 0.918, 13.898], [9.8, 4.874, 22.645], [9.791, 9.808, 15.526], [8.942, 8.586, 19.272], [0.172, 5.178, 18.931], [3.684, 3.342, 17.98], [4.207, 2.024, 19.366], [5.768, 6.949, 20.19], [10.414, 3.238, 21.56], [5.134, 6.714, 23.896], [2.917, 0.962, 18.07], [5.502, 3.331, 22.033], [1.79, 6.466, 18.691], [3.446, 10.305, 23.854], [6.815, 10.922, 20.323], [10.172, 6.826, 22.109], [7.472, 8.492, 22.68], [3.822, 3.314, 20.88], [7.616, 9.551, 17.95], [6.776, 3.001, 17.581], [6.518, 5.715, 24.87], [3.611, 5.712, 16.053], [0.238, 8.415, 23.15], [5.366, 10.756, 23.836], [3.339, 5.241, 18.09], [6.459, 9.1, 20.953], [7.28, 3.58, 22.936], [6.141, 6.938, 22.181], [9.827, 7.605, 17.512], [5.449, 5.602, 18.192], [1.858, 3.377, 22.771], [4.498, 8.156, 18.998], [2.61, 1.449, 22.598], [5.932, 8.784, 24.006], [4.263, 2.799, 15.056], [7.315, 4.176, 19.117], [3.567, 8.337, 21.645], [6.251, 1.17, 22.219], [4.492, 5.001, 22.873], [1.104, 9.164, 20.608], [3.379, 7.445, 24.398], [2.768, 4.915, 21.807], [6.241, 4.607, 15.232], [4.248, 9.698, 17.622], [8.414, 10.171, 23.297], [9.758, 1.706, 22.741], [5.293, 10.819, 18.982], [8.771, 3.301, 24.975], [8.741, 4.636, 13.305], [1.707, 6.54, 22.363], [4.326, 2.191, 23.422], [2.661, 7.854, 19.936], [8.738, 10.599, 20.28], [8.048, 1.83, 23.856], [5.428, 11.102, 16.301], [10.069, 10.213, 22.046], [8.172, 4.957, 24.071], [9.158, 3.788, 19.968], [0.586, 1.497, 20.668], [6.219, 2.497, 20.094], [2.329, 8.573, 23.154], [1.325, 10.504, 22.902], [1.421, 10.75, 19.405], [6.267, 2.443, 15.827], [3.125, 0.834, 20.702], [7.888, 1.368, 15.274], [7.35, 9.633, 15.92], [2.553, 1.754, 15.88], [4.748, 8.945, 13.095], [9.929, 1.155, 14.872], [7.834, 6.381, 13.973], [6.73, 7.342, 11.936], [0.717, 3.863, 14.307], [6.925, 2.442, 12.673], [10.411, 9.949, 18.317], [1.262, 5.468, 15.476], [1.316, 4.581, 17.221], [1.516, 7.47, 15.731], [10.095, 6.7, 20.051], [2.67, 9.906, 15.94], [5.04, 8.344, 16.256], [8.825, 5.172, 17.809], [2.335, 9.078, 18.286], [3.32, 8.182, 14.632], [5.63, 6.288, 16.39], [4.428, 4.642, 14.145]]}, "run_times": ["melt and quench of 2 cells with the learned potential PET-MAD, 64 runs (166 atoms): 2,159 to 4,455 s each on 4 vCPUs (AMD EPYC, Intel Xeon).", "r²SCAN relaxation, 127 runs (166 atoms): 387 to 5,953 s each on 16 vCPUs (AMD EPYC, Intel Xeon).", "HSE06 single point, 4 runs (166 atoms): 468 to 1,099 s each on 16 vCPUs (AMD EPYC, Intel Xeon)."]}